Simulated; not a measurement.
{"formula": "Ba6Y2Co4O15", "space_group": "P2/c", "property": "band gap and magnetic moments under pressure", "method": {"name": "r²SCAN+U (U = 2.3 eV on Co), from cells of slightly less and more volume with the shape and atoms relaxed, at 0 K", "program": "dft", "known_error": "In our tests of r²SCAN on nine mostly stiff crystals without moments, the gap's dE/d ln V was on average 1.0 eV from the measured one and its dE/dP 7 meV per GPa, though a soft crystal's error per GPa can be many times that, and those tests say nothing of a magnet's slopes."}, "notes": ["The remaining notes are on the crystal's structure and ground state.", "In our tests on oxides, the gap in r²SCAN with a U missed measured ones by 0.5 eV on average, and was about as often too wide as too narrow.", "r²SCAN+U can choose the wrong magnetic order, or give one to a crystal that really has none."], "caution": "Some of these results are doubtful; see the notes after them.", "structure": {"cell": {"a": 7.982, "b": 5.981, "c": 18.304, "beta": 90.97}, "sites": [["Ba", "2e", 0, 0.2089, 0.25], ["Ba", "2f", 0.5, 0.1707, 0.25], ["Ba", "4g", 0.0199, 0.2506, 0.5888], ["Ba", "4g", 0.4975, 0.2529, 0.9224], ["Y", "4g", 0.2456, 0.2469, 0.411], ["Co", "4g", 0.2338, 0.2789, 0.763], ["Co", "4g", 0.2464, 0.2467, 0.0637], ["O", "2e", 0, 0.6934, 0.25], ["O", "4g", 0.0422, 0.269, 0.1074], ["O", "4g", 0.2351, 0.0111, 0.5029], ["O", "4g", 0.2345, 0.484, 0.993], ["O", "4g", 0.2494, 0.0472, 0.8359], ["O", "4g", 0.2796, 0.4589, 0.3095], ["O", "4g", 0.3005, 0.1467, 0.6808], ["O", "4g", 0.4685, 0.2575, 0.0892]], "relaxed_in": "r²SCAN+U (U = 2.3 eV on Co)", "starting_structure": "a calculated one from the Materials Project"}, "values": {"gap_slope_with_pressure_meV_per_GPa": 4.2, "gap_slope_with_log_volume_eV": -0.38, "least_direct_gap_slope_with_log_volume_eV": -0.65, "log_moment_slope_with_log_volume": 0.11, "hydrostatic_bulk_modulus_GPa": 91.8}, "ground_state": {"method": "r²SCAN+U", "program": "dft", "energy_above_hull_meV_per_atom": 0, "band_gap_eV": 1.86, "magnetic_order": "antiferromagnetic"}, "notes_on_the_results": {"notes": ["With 2% less and more volume (steps of 0.02 in ln V), and the shape and atoms relaxed, in the same magnetic order, the pressure changes by +1.91 and −1.77 GPa, which is a bulk modulus of 91.8 GPa. Each 1% of volume changes a by 0.28%, b by 0.33% and c by 0.39%, and the angles too.", "The r²SCAN+U gap changes by +8 meV when squeezed and by −7 meV when stretched, so dE/d ln V is −0.38 eV and dE/dP is 4.2 meV per GPa.", "The least direct gap changes by +15 meV when squeezed and by −11 meV when stretched, so its dE/d ln V is −0.65 eV and its dE/dP is 7.1 meV per GPa.", "The integral of the spin density's size, which is 0.58 μB per atom, changes by −0.22% when squeezed and by +0.20% when stretched, so d ln m/d ln V is 0.11.", "A slope of under 1 eV in the volume is within the method's error, so even its sign is unsure."]}, "run_times": {"this_property": ["r²SCAN+U relaxation in a fixed cell, 7 runs (108 atoms, 24 k-points, spin-polarised): from 2.5 min (3 steps) to 5.9 min (6 steps) on 16 vCPUs (AMD EPYC), summing to 31 min.", "r²SCAN+U single point with band energies, 3 runs (108 atoms, 24 k-points, spin-polarised): from 2.9 min (bands at 24 k-points) to 3.5 min (bands at 23 k-points) on 16 vCPUs (AMD EPYC), summing to 9.7 min.", "Together these used 11 vCPU-hours."]}}